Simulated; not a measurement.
{"formula": "Mg2Zr3Pd3", "space_group": "P6_3/mcm", "property": "optical response and colour of a metal", "method": {"name": "r²SCAN", "program": "dft", "known_error": "In our tests on 21 metals, its reflectance near 633 nm missed the measured one by 4 percentage points in the median, but by 19 to 28 in copper, TiN and AuAl₂, and in an earlier test by 38 in VN."}, "notes": ["The spectrum is that of independent particles, without local fields or spin–orbit coupling. The free electrons' damping isn't calculated, but taken as 0.1 eV. The transitions between bands are smeared by 0.1 eV, and their lifetimes, which would smooth peaks and dips, are left out.", "A reflectance is a flat surface's at normal incidence, and the colour is that of its mirror reflection in daylight. They and ε are means over polarisations. The film is free-standing and has that mean ε, and the sunlight is AM1.5G. The sphere is far smaller than the wavelength, and a value for a range is a mean over photon energy.", "The lowest plasmon is taken as the first energy at which ε₁ rises through zero with an ε₂ under 2, or under 5 if that zero is sharp. The strongest peak of energy loss can lie far higher. Over 8 eV ε₁ often grazes zero, so the plasmon can be many eV wide, and another zero could have counted. Its energy hasn't been tested against measurement."], "values": {"unscreened_plasma_energy_of_free_electrons_eV": 2.83, "least_unscreened_plasma_energy_over_polarisations_eV": 2.5, "polarisation_of_plasmon_and_onset": "along c", "lowest_plasmon_eV": 10.66, "interband_onset_eV": null, "reflectance_percent": {"450 nm": 54, "550 nm": 56, "633 nm": 60, "650 nm": 61}, "permittivity_at_633_nm": {"ε1": -5.3, "ε2": 21}, "interband_ε2": {"0.5 eV": 71, "0.75 eV": 59, "1 eV": 43, "1.25 eV": 32, "1.5 eV": 27, "2 eV": 21, "3 eV": 9.7, "5 eV": 7.5}, "plasmonic_quality_−ε1/ε2_at_633_nm": 0.25, "colour_CIELAB": {"L*": 80, "a*": 2, "b*": 3, "C*": 4}, "sunlight_absorbed_by_an_opaque_piece_percent": 40, "daylight_through_a_10_nm_film_percent": 25, "width_of_hyperbolic_range_eV": 0.0, "absorption_of_a_small_sphere_in_water_um2_per_um3": {"400 to 700 nm": 18, "700 to 1350 nm": 4.7}, "mean_interband_ε2_from_800_to_2500_nm": 44}, "structure": {"cell": {"a": 7.972, "c": 5.473}, "sites": [["Mg", "4d", "1/3", "2/3", 0], ["Zr", "6g", 0.2487, 0, 0.25], ["Pd", "6g", 0.6038, 0, 0.25]], "relaxed_in": "r²SCAN", "starting_structure": "a guess, made by putting other elements into another crystal's structure, and relaxing or resizing it with learned potentials"}, "ground_state": {"method": "r²SCAN", "program": "dft", "energy_above_hull_meV_per_atom": 2, "magnetic_order": "none"}, "notes_on_the_results": {"notes": ["The free electrons' plasma energy is 2.83 eV (2.5 across c and 3.4 along c). The plasmon is given for light polarised along c, where the crystal conducts best. That polarisation's ε₁ first rises through zero at 1.03 eV, but with an ε₂ of 40 that is too damped to count as a plasmon. The lowest zero that is sharp, or has little loss, is the plasmon at 10.66 eV.", "Up to 8 eV, the mean ε₂ of the transitions between bands has a local peak of 13 at 4.2 eV. For light polarised along c, the ε₂ of the transitions between bands is already over 1 at 0.3 eV, the lowest energy that is looked at, so no onset is given. A clear window, in which it stays under 1 just above the plasmon, is looked for only where the plasmon lies under 5 eV.", "At 633 nm, depending on the polarisation, it reflects 61% across c and 58% along c, a contrast of 3 points.", "Between 0.5 and 5 eV, a small sphere of it in water absorbs with its most prominent peak at 3.66 eV, where its cross-section for each volume is 37 μm² per μm³ and ε is −0.93 + 9.1i for the polarisation that absorbs most. By 5 eV that cross-section has risen further, to 68. The sphere's plasmon needs ε₁ near −3.5 and a small ε₂.", "From 2.97 eV to 3.80 eV, ε₁ is negative for one polarisation and positive for another, and that is the widest of several such stretches. But to count as hyperbolic it has to be larger in size than ε₂ in both, and no such range is 0.05 eV wide. Within that stretch it comes nearest at 3.19 eV, where ε is −2.9 + 9.4i across c and 2.8 + 9.1i along c."]}, "run_times": {"this_property": ["r²SCAN single point with independent-particle optics (16 atoms, 288 k-points, 260 bands, k·p interpolation between the k-points): 3.5 min on 4 vCPUs (AMD EPYC)."]}}